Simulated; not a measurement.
{"formula": "Tl2NiPdCl6", "space_group": "Fm-3m", "property": "refractive index and optical absorption", "method": {"name": "r²SCAN+U by independent particles, moved to HSE06's gap, without excitons, local fields, phonons or spin–orbit coupling", "program": "dft", "known_error": "We have no test on magnets, and in our tests on 54 other crystals with direct gaps over 1.2 eV, it missed the refractive index measured below the gap by 3% on average."}, "notes": ["In a magnet one shift for all transitions is crude, and those within an ion's own shell, which colour many such crystals, are missing. With Tl, spin–orbit coupling could lower the edge by anything from almost nothing to about 1.2 eV, and no value from this spectrum is corrected for that. If p, d or f levels of Tl form a band edge, spin–orbit coupling mixes them, which can brighten a weak or forbidden transition, though not one that parity forbids.", "Spin–orbit coupling, which is left out, may change the gap and this spectrum.", "HSE06 can hold up moments and open a false gap in a compound that is really a metal, as many with one d electron or a mixed valence are.", "The onsets share the error of HSE06's gap. In our tests on 44 magnetic insulators of 3d metals, HSE06 missed the measured gap, mostly an edge of absorption, by 0.7 eV on average, and was usually too wide.", "The remaining notes are on the crystal's structure and ground state.", "r²SCAN+U can choose the wrong magnetic order, or give one to a crystal that really has none."], "caution": "Some of these results are doubtful; see the notes after them.", "values": {"refractive_index_at_long_wavelengths": 2.26, "electronic_permittivity": 5.1, "refractive_index_at_589_nm": 2.47, "abbe_number": null, "onset_of_direct_absorption_at_1_per_μm_eV": 2.37, "onset_above_band_gap_eV": 0.75, "onset_of_direct_absorption_at_10_per_μm_eV": 3.0, "direct_absorption_at_589_nm_per_μm": 0.39, "efficiency_of_an_ideal_solar_cell_0.5_μm_thick_by_direct_absorption_percent": 10.6}, "structure": {"cell": {"a": 9.807}, "sites": [["Tl", "8c", 0.25, 0.25, 0.25], ["Ni", "4a", 0, 0, 0], ["Pd", "4b", 0.5, 0.5, 0.5], ["Cl", "24e", 0.2448, 0, 0]], "relaxed_in": "r²SCAN+U (U = 2.4 eV on Ni)", "starting_structure": "a calculated one from the Open Quantum Materials Database"}, "ground_state": {"method": "r²SCAN+U", "program": "dft", "energy_above_hull_meV_per_atom": 59, "magnetic_order": "ferrimagnetic"}, "notes_on_the_results": {"notes": ["Every transition is moved up by 0.93 eV, which makes the least direct gap 1.95 eV, as in HSE06. The band gap in HSE06 is 1.62 eV, and without a phonon or the flip of a spin nothing is absorbed between the two.", "The transition across r²SCAN+U's least direct gap, at X, is forbidden or nearly so: its Kane energy 2|p|²/m is under 0.01 eV. The first transition at that point whose mean Kane energy is 1 eV or more lies 2.67 eV higher.", "Direct absorption that is under 1 per μm, but can still matter in a thick piece, begins at the least direct gap of 1.95 eV.", "Up to 9 eV, the mean ε₂, smoothed by 0.1 eV, has peaks of 6.9 at 3.6 eV and 6.8 at 6.9 eV.", "Light of 589 nm lies above the direct gap, so the index there is the real part of a complex one, which we haven't tested and which can change fast with the wavelength. The index rises by 0.1940 from 656 to 486 nm, for an Abbe number of 7.6, which doesn't count, since the crystal absorbs at or near those wavelengths.", "Sunlight (AM1.5G) offers 24.7 mA/cm² above the band gap of 1.62 eV, of which a film 500 nm thick on a mirror, with no reflection at its front, absorbs 8.9 by direct transitions. With only the radiative loss of a perfect absorber with that gap, a film's efficiency would be 10.6%.", "The remaining notes are on the crystal's structure and ground state.", "The crystal has moments on Pd, which has no U, and in our tests on such compounds the gap in r²SCAN+U was typically a third of HSE06's."]}, "run_times": {"this_property": ["HSE06 single point with band energies (10 atoms, 3×3×3 k-mesh, bands at 3 k-points, spin-polarised): 18 s on 16 vCPUs (Intel Xeon).", "r²SCAN+U single point with independent-particle optics (10 atoms, 6×6×6 k-mesh, 106 bands, k·p interpolation between the k-points, spin-polarised): 34 s on 4 vCPUs (AMD EPYC).", "r²SCAN+U single point with independent-particle optics (10 atoms, 6×6×6 k-mesh, 1 k-point for the optics, 26 empty bands, spin-polarised): 25 s on 4 vCPUs (AMD EPYC).", "Together these used 8.7 vCPU-minutes."]}}